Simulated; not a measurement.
{"formula": "TeO3", "space_group": "R-3c", "property": "effective masses", "method": {"name": "r²SCAN without spin–orbit coupling or phonons, as the bare bands' conductivity masses, averaged over each edge's carriers at 300 K", "program": "The DFT code and BoltzTraP2 26.3.1"}, "notes": ["A carrier's mass is the harmonic mean over directions.", "The distance to the next band is the least at one k-point, among the states within 0.1 eV of the edge.", "Coordinates of k are in the reciprocal axes of the conventional cell.", "The remaining notes are on the crystal's structure and ground state.", "The gap in r²SCAN is typically 20 to 30% too narrow, by our tests."], "caution": "Some of these results are doubtful; see the notes after them.", "values": {"electron_mass_mₑ": 0.56, "electron_masses_by_direction_mₑ": {"in the ab plane": 0.63, "along c": 0.45}, "electron_density_of_states_mass_mₑ": 0.54, "effective_density_of_conduction_states_at_300_K_per_cm3": 1e+19, "conduction_bottom_at": "Γ", "distance_to_the_next_conduction_band_eV": 4.98, "hole_mass_mₑ": 3.5, "hole_masses_by_direction_mₑ": {"in the ab plane": 4.0, "along c": 2.7}, "hole_density_of_states_mass_mₑ": 9.9, "effective_density_of_valence_states_at_300_K_per_cm3": 7.8e+20, "valence_top_at": "near k = (0.11, 0, 0.22)", "distance_to_the_next_valence_band_eV": 0.0}, "structure": {"cell": {"a": 4.945, "c": 13.079}, "sites": [["Te", "6b", 0, 0, 0], ["O", "18e", 0.3644, 0, 0.25]], "relaxed_in": "r²SCAN", "starting_structure": "a measured one from the Crystallography Open Database"}, "ground_state": {"method": "r²SCAN", "program": "dft", "energy_above_hull_meV_per_atom": 0, "magnetic_order": "none"}, "notes_on_the_results": {"on_the_method": {"known_error": "We have no test on bands as narrow as its holes', whose masses depend strongly on the functional, and whose real carriers often hop as small polarons, while in our tests the electrons' masses of 12 semiconductors were 8% off HSE06's."}}, "run_times": {"this_property": ["r²SCAN single point with band energies, 6 runs (8 atoms, 100 k-points): from 1 s (bands at 1 k-point) to 7 s (bands at 320 k-points) on 4 vCPUs (AMD EPYC), summing to 28 s.", "BoltzTraP2, band interpolation and Boltzmann transport (8 atoms, 6 bands, 470 irreducible k-points): 12 s on 4 vCPUs (AMD EPYC).", "Together these used 2.7 vCPU-minutes."]}}